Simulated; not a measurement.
{"formula": "(C6H4S4)(C6O2I4)", "space_group": "P-1", "property": "electric field gradients and quadrupole couplings", "method": {"name": "r²SCAN+rVV10", "program": "dft", "known_error": "In our tests on 74 crystals, none a known magnet or with a U, 83 quadrupole couplings lay typically 10% from the measured ones, but small ones can be far off, and in four salts with nearly degenerate d orbitals Fe's Mössbauer splittings were mostly 1.6 to 3 times too large."}, "notes": ["The gradients are for atoms at rest. Vzz is the tensor's principal value of largest size. A coupling is the size of eQVzz/h, for the isotope's tabulated quadrupole moment Q (Stone, IAEA, INDC(NDS)-0833, 2021). A site's number counts its element's sites in the structure's order.", "Spin–orbit coupling is left out, which can move the gradients at and beside I. In our tests it moved some heavy elements' by next to nothing, and Bi's in Bi₂Se₃ by over half.", "The gradients are those of the magnetic state, whose order, uneven filling of the orbitals or slight distortion can give a site a gradient or an asymmetry that the structure's symmetry forbids. Where it makes a site's atoms differ, the largest is given. An NQR line leaves out the hyperfine field of that order, which would split it.", "Our tests had no ²H. Where water or a CH₃, NH₃ or NH₄ group turns, a measured coupling is an average, and can be far smaller.", "The remaining notes are on the crystal's structure and ground state.", "r²SCAN+rVV10 can choose the wrong magnetic order, or give one to a crystal that really has none."], "caution": "Some of these results are doubtful; see the notes after them.", "structure": {"cell": {"a": 6.862, "b": 7.511, "c": 9.739, "alpha": 110.7, "beta": 107.99, "gamma": 95.61}, "sites": [["C", "2i", 0.0365, 0.083, 0.1626], ["C", "2i", 0.0838, 0.5659, 0.0663], ["C", "2i", 0.1623, 0.0575, 0.9453], ["C", "2i", 0.1912, 0.1316, 0.1126], ["C", "2i", 0.3292, 0.7841, 0.3471], ["C", "2i", 0.4348, 0.8022, 0.2557], ["H", "2i", 0.3905, 0.8504, 0.4748], ["H", "2i", 0.4072, 0.1122, 0.7055], ["O", "2i", 0.2947, 0.114, 0.8979], ["S", "2i", 0.0812, 0.6322, 0.2545], ["S", "2i", 0.3104, 0.6711, 0.0549], ["I", "2i", 0.0661, 0.1944, 0.4003], ["I", "2i", 0.4874, 0.3111, 0.2652]], "relaxed_in": "r²SCAN+rVV10", "starting_structure": "a measured one from the Crystallography Open Database"}, "values": {"sites": {"C1": {"Vzz_1e21_V_per_m2": -2.38, "asymmetry": 0.96}, "C2": {"Vzz_1e21_V_per_m2": 1.53, "asymmetry": 0.52}, "C3": {"Vzz_1e21_V_per_m2": 2.58, "asymmetry": 0.02}, "C4": {"Vzz_1e21_V_per_m2": -2.31, "asymmetry": 0.62}, "C5": {"Vzz_1e21_V_per_m2": -2.35, "asymmetry": 0.16}, "C6": {"Vzz_1e21_V_per_m2": -2.61, "asymmetry": 0.06}, "H1": {"Vzz_1e21_V_per_m2": 2.88, "asymmetry": 0.09, "isotope": "2H", "quadrupole_coupling_size_MHz": 0.199, "highest_NQR_line_MHz": 0.153}, "H2": {"Vzz_1e21_V_per_m2": 2.81, "asymmetry": 0.06, "isotope": "2H", "quadrupole_coupling_size_MHz": 0.194, "highest_NQR_line_MHz": 0.148}, "O": {"Vzz_1e21_V_per_m2": -15.7, "asymmetry": 0.15, "isotope": "17O", "quadrupole_coupling_size_MHz": 9.71, "highest_NQR_line_MHz": 2.9}, "S1": {"Vzz_1e21_V_per_m2": 18.2, "asymmetry": 0.74, "isotope": "33S", "quadrupole_coupling_size_MHz": 30.5, "highest_NQR_line_MHz": 16.6}, "S2": {"Vzz_1e21_V_per_m2": 18.0, "asymmetry": 0.62, "isotope": "33S", "quadrupole_coupling_size_MHz": 30.3, "highest_NQR_line_MHz": 16.1}, "I1": {"Vzz_1e21_V_per_m2": 112, "asymmetry": 0.14, "Vzz_axis": "towards a neighbouring C", "isotope": "127I", "quadrupole_coupling_size_MHz": 1857, "highest_NQR_line_MHz": 555}, "I2": {"Vzz_1e21_V_per_m2": 115, "asymmetry": 0.2, "Vzz_axis": "towards a neighbouring C", "isotope": "127I", "quadrupole_coupling_size_MHz": 1913, "highest_NQR_line_MHz": 569}}}, "ground_state": {"method": "r²SCAN+rVV10", "program": "dft", "energy_above_hull_meV_per_atom": 385, "magnetic_order": "ferrimagnetic"}, "notes_on_the_results": {"notes": ["By Löwdin's projections, I1's p orbital along the axis of Vzz holds 1.10 electrons, and the two across it 1.93 each on average; I2's p orbital along the axis of Vzz holds 1.08 electrons, and the two across it 1.92 each on average. These counts move charge from anions to cations, so they compare only between sites with like neighbours, and to about 0.03 electron. In our tests such counts followed large changes of a gradient, but not always those of about 10%.", "Where the asymmetry is near 1, Vzz's sign and axis say little.", "The remaining notes are on the crystal's structure and ground state.", "Its volume ends 6% smaller than in the measured structure from which it began. The calculation leaves out thermal and zero-point expansion.", "In r²SCAN+rVV10, a gap as narrow as this crystal's is often half the real one, or less."]}, "run_times": {"this_property": ["r²SCAN+rVV10 single point with electric field gradients (26 atoms, 112 k-points, spin-polarised): 91 s on 16 vCPUs (Intel Xeon).", "r²SCAN+rVV10 single point (26 atoms, 112 k-points, spin-polarised): 96 s on 16 vCPUs (Intel Xeon).", "Together these used 50 vCPU-minutes."]}}